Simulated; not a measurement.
{"formula": "MgNb2Rh3Sb3", "space_group": "Cc", "property": "relaxed structure and formation energy", "method": {"name": "r²SCAN", "program": "dft", "known_error": "On compounds other than oxides and halides in our tests, it missed measured formation enthalpies by 0.06 eV per atom and volumes by 1.6% on average. Its competing phases and elements may have used any of our builds. Put on one zero, their energies agreed within 0.13 meV per atom in nine of ten, but about one magnetic run in fifty ended in another state."}, "notes": ["A learned potential took the relaxation's first steps, and DFT finished it. No distortion of lower symmetry was looked for, except any that an order of spins or orbitals brings, so the crystal may be unstable against one.", "The values with spin–orbit coupling rest on a further run, with no atom moved. All the others leave it out.", "The hull is built from a list of measured and predicted phases of these elements, in the same method. Most of those were relaxed by a learned potential and then loosely by DFT, which in a few left the potential's cell as it was.", "In our tests the cohesive energies of 22 transition metals missed by 0.4 eV per atom on average, and a compound carries its elements' errors in proportion.", "A label such as Nb1 counts that element's sites, in the structure's order.", "Our list of phases has no other structure of this formula, so none was compared."], "caution": "Some of these results are doubtful; see the notes after them.", "structure": {"cell": {"a": 7.575, "b": 13.104, "c": 7.579, "beta": 109.57}, "sites": [["Mg", "4a", 0, 0.0849, 0], ["Nb", "4a", 0.002, 0.2508, 0.505], ["Nb", "4a", 0.0046, 0.4169, 0.0049], ["Rh", "4a", 0.3648, 0.4073, 0.1148], ["Rh", "4a", 0.3724, 0.2412, 0.6364], ["Rh", "4a", 0.3943, 0.0836, 0.1358], ["Sb", "4a", 0.2438, 0.0785, 0.7562], ["Sb", "4a", 0.2504, 0.2471, 0.2575], ["Sb", "4a", 0.2625, 0.4191, 0.7478]], "relaxed_in": "r²SCAN", "before_relaxation": {"source": "a calculated one from the Open Quantum Materials Database", "space_group": "Cc", "cell": {"a": 7.614, "b": 13.17, "c": 7.609, "beta": 109.57}, "sites": [["Mg", "4a", 0, 0.0847, 0], ["Nb", "4a", 0.0019, 0.2509, 0.5049], ["Nb", "4a", 0.0037, 0.4169, 0.005], ["Rh", "4a", 0.3659, 0.4081, 0.1163], ["Rh", "4a", 0.3721, 0.242, 0.6356], ["Rh", "4a", 0.3928, 0.0834, 0.1355], ["Sb", "4a", 0.2439, 0.0788, 0.7557], ["Sb", "4a", 0.2497, 0.2472, 0.2568], ["Sb", "4a", 0.2617, 0.419, 0.748]]}}, "values": {"formation_energy_eV_per_atom": -0.709, "energy_above_hull_meV_per_atom": 0, "cohesive_energy_eV_per_atom": 4.99, "band_gap_eV": 0.89, "gap_is_direct": false, "least_direct_gap_eV": 0.93, "density_g_per_cm3": 8.28, "volume_Å3_per_atom": 19.69, "magnetic_order": "none", "formation_energy_with_spin_orbit_eV_per_atom": -0.705, "band_gap_with_spin_orbit_eV": 0.87, "least_direct_gap_with_spin_orbit_eV": 0.92, "dimensions_of_bonding": 3, "is_polar": true, "nearest_neighbours_Å": {"Nb–Rh": 2.57, "Rh–Sb": 2.63, "Mg–Rh": 2.75}, "neighbours": {"Mg": "4 Rh (1 at 2.75, 2 at 2.80 and 1 at 2.81 Å) and 6 Sb at 3.01 to 3.08 Å", "Nb1 and Nb2": "4 Rh at 2.57 to 2.65 Å and 6 Sb at 3.07 to 3.19 Å", "Rh1": "2 Nb at 2.57 and 2.58 Å, 4 Sb at 2.63 to 2.71 Å and 2 Mg at 2.75 and 2.80 Å", "Rh2 and Rh3": "4 Sb at 2.63 to 2.72 Å, 3 Nb at 2.63 to 2.65 Å and 1 Mg at 2.80 to 2.81 Å", "Sb1 and Sb2": "4 Rh at 2.63 to 2.72 Å, 2 Mg at 3.02 to 3.08 Å and 4 Nb at 3.07 to 3.17 Å", "Sb3": "4 Rh (2 at 2.63 and 2 at 2.70 Å), 2 Mg at 3.01 and 3.05 Å and 4 Nb at 3.07 to 3.19 Å"}, "lowest_mixture_of_other_formulas": [{"formula": "Nb4Rh5Sb5", "space_group": "I-4", "share_of_atoms": 0.771, "formation_energy_eV_per_atom": -0.632, "structure_is_from": "OQMD"}, {"formula": "Mg3Sb2", "space_group": "Ia-3", "share_of_atoms": 0.113, "formation_energy_eV_per_atom": -0.517, "structure_is_from": "the Materials Project"}, {"formula": "Mg3Rh4Sb", "space_group": "Im-3m", "share_of_atoms": 0.101, "formation_energy_eV_per_atom": -0.649, "structure_is_from": "our own calculations"}, {"formula": "Mg3NbRh4", "space_group": "I4/mmm", "share_of_atoms": 0.015, "formation_energy_eV_per_atom": -0.617, "structure_is_by_analogy": true}], "energy_above_that_mixture_meV_per_atom": -88}, "notes_on_the_results": {"notes": ["The formation energy is relative to hcp Mg, bcc Nb, fcc Rh and rhombohedral Sb.", "The Mg₃Sb₂ in the mixture lies 21 meV per atom below its usual form, which is in space group P-3m1 (COD 1539534).", "The relaxed crystal is itself among the listed phases, one from OQMD.", "No moments survive from a start with parallel spins.", "The band gap is indirect, from a point near k = (0.5, 0.1, −0.03) to the zone-boundary point k = (0, 1, 0). The least direct gap lies at the zone-boundary point k = (0, 1, 0). Here k is in the reciprocal axes of the conventional cell.", "Without spin–orbit coupling, a narrow gap in r²SCAN of a compound of Sb, Te, Hg or Tl can be too wide as well as too narrow."]}, "run_times": {"relaxation_and_ground_state": ["The learned potential PET-MAD, first guess at the structure, which DFT may not use (18 atoms): 9 s on 4 vCPUs (AMD EPYC).", "r²SCAN single point, 2 runs (18 atoms): 21 s (32 k-points) and 56 s (3×3×3 k-mesh, spin-polarised) on 4 vCPUs (AMD EPYC).", "r²SCAN single point (18 atoms, 96 k-points): 14 s on 16 vCPUs (AMD EPYC).", "r²SCAN relaxation (18 atoms, 3×3×3 k-mesh, 4 steps): 13 s on 16 vCPUs (AMD EPYC).", "r²SCAN single point with band energies, 3 runs (18 atoms, 4×4×4 k-mesh): from 14 s (bands at 16 k-points) to 34 s (bands at 95 k-points) on 16 vCPUs (AMD EPYC), summing to 64 s.", "r²SCAN+SOC single point with band energies (18 atoms, 32 k-points, bands at 11 k-points): 33 s on 16 vCPUs (AMD EPYC).", "Together these used 39 vCPU-minutes."]}}